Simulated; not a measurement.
{"formula": "K2Cu(SO4)2·6H2O", "space_group": "P2_1/c", "property": "effective masses", "method": {"name": "r²SCAN without spin–orbit coupling or phonons, as the bare bands' conductivity masses, averaged over each edge's carriers at 300 K", "program": "The DFT code and BoltzTraP2 26.3.1"}, "notes": ["A carrier's mass is the harmonic mean over directions.", "The distance to the next band is the least at one k-point, among the states within 0.1 eV of the edge.", "A density-of-states mass is that of one band with both spins which would hold as many carriers.", "The moments are held in their order, which a real crystal may have lost at 300 K. Another order, even of nearly the same energy, can halve or double a heavy mass.", "Values are capped at 50 mₑ. A heavier mass is only rough, and the interpolation's noise can make it far too light.", "Coordinates of k are in the reciprocal axes of the conventional cell.", "The remaining notes are on the crystal's structure and ground state.", "r²SCAN can choose the wrong magnetic order, or give one to a crystal that really has none."], "caution": "Some of these results are doubtful; see the notes after them.", "structure": {"cell": {"a": 6.14, "b": 12.02, "c": 9.034, "beta": 104.18}, "sites": [["K", "4e", 0.3425, 0.1542, 0.6206], ["Cu", "2a", 0, 0, 0], ["H", "4e", -0.0019, 0.1961, 0.8335], ["H", "4e", 0.0763, 0.604, 0.7895], ["H", "4e", 0.0836, 0.1221, 0.2397], ["H", "4e", 0.3148, 0.0868, 0.2037], ["H", "4e", 0.3183, 0.6417, 0.534], ["H", "4e", 0.3283, 0.5585, 0.3997], ["S", "4e", 0.2823, 0.6335, 0.1023], ["O", "4e", 0.0375, 0.1219, 0.8044], ["O", "4e", 0.055, 0.6642, 0.1193], ["O", "4e", 0.1602, 0.112, 0.1571], ["O", "4e", 0.2654, 0.5714, 0.9594], ["O", "4e", 0.2886, 0.564, 0.499], ["O", "4e", 0.3972, 0.5617, 0.2328], ["O", "4e", 0.4196, 0.7355, 0.1039]], "relaxed_in": "r²SCAN", "starting_structure": "a measured one from the Crystallography Open Database"}, "values": {"electron_mass_mₑ": "over 50", "electron_masses_by_direction_mₑ": {"along a": 45, "along b": "over 50", "normal to the ab plane": "over 50"}, "electron_density_of_states_mass_mₑ": 14, "effective_density_of_conduction_states_at_300_K_per_cm3": 1.3e+21, "conduction_bottom_at": "Γ", "distance_to_the_next_conduction_band_of_its_spin_eV": 0.0, "distance_to_the_conduction_bottom_of_the_other_spin_eV": 3.09, "hole_mass_mₑ": 48, "hole_masses_by_direction_mₑ": {"along b": 26, "along c": 42, "normal to the bc plane": "over 50"}, "hole_density_of_states_mass_mₑ": 12, "effective_density_of_valence_states_at_300_K_per_cm3": 1.1e+21, "valence_top_at": "zone-boundary point k = (0.5, 0, 0)", "distance_to_the_next_valence_band_of_its_spin_eV": 0.0, "distance_to_the_valence_top_of_the_other_spin_eV": 0.65}, "ground_state": {"method": "r²SCAN", "program": "dft", "energy_above_hull_meV_per_atom": 0, "magnetic_order": "ferromagnetic", "kind_of_order_is_decided_in_this_method": false}, "notes_on_the_results": {"notes": ["Electrons, whose edge lies at Γ: 45.1 mₑ along a, 320 along b and 600 normal to the ab plane, with a harmonic mean of 110. Their density-of-states mass, that of one band with both spins which would hold as many carriers as all their valleys do, is 14.1 mₑ. At the edge's own wavevector, the next band of its spin lies 0.02 eV higher. Among the states within 0.1 eV of the edge, that vertical distance falls to zero. The other spin's edge lies about 3.09 eV higher.", "The valence band comes within 0.02 eV of its top at Γ too.", "Holes, whose edge lies at the zone-boundary point k = (0.5, 0, 0): 26.4 mₑ along b, 41.8 along c and over 3700 normal to the bc plane, with a harmonic mean of 48.3. Their band comes within 0.02 eV of that edge at Γ, where the gap counts as direct. Their density-of-states mass, that of one band with both spins which would hold as many carriers as all their valleys do, is 12.2 mₑ. At the edge's own wavevector, the next band of its spin lies 0.06 eV lower. Among the states within 0.1 eV of the edge, that vertical distance falls to zero. The other spin's edge lies about 0.65 eV lower.", "The gap of these bands, 1.45 eV, is well under HSE06's, 4.52, but HSE06 can overstate the gaps of such compounds, so either may be the nearer.", "The interpolation failed our checks on a uniform k-mesh of 90 points, so these masses are from one of 648, with any finer points near the band edges.", "The remaining notes are on the crystal's structure and ground state.", "The magnetic order is undecided, since the lowest states are too close to rank with confidence.", "Without a U, the gap in r²SCAN of a compound with moments on an open d shell can be several times too narrow."], "on_the_method": {"known_error": "We have no test on magnets or on bands as narrow as its electrons' and holes', whose masses depend strongly on the functional, and whose real carriers often hop as small polarons."}}, "run_times": {"this_property": ["r²SCAN single point with band energies, 17 runs (62 atoms, 60 k-points, spin-polarised): from 32 s (bands at 1 k-point) to 3.6 min (bands at 320 k-points) on 16 vCPUs (AMD EPYC), summing to 38 min.", "BoltzTraP2, band interpolation and Boltzmann transport, 3 runs (62 atoms, 4 bands): from 3 s (67 irreducible k-points) to 27 s (1,090 irreducible k-points) on 4 vCPUs (AMD EPYC), summing to 33 s.", "Together these used 10 vCPU-hours."]}}